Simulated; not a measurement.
{"formula": "SrCaIrAl", "space_group": "R3m", "property": "orbital make-up of the electronic states", "method": {"name": "r²SCAN+rVV10, with Löwdin's projections of the states", "program": "our DFT code", "known_error": "In our tests on 61 crystals, our DFT code and VASP agreed within 0.05 eV on a centre and 1 point on a share nine times in ten, but another choice of orbitals often changes a share by 10 to 60% of itself, and typically moves a centre by 0.1 eV, or by 0.3 for an early metal's d and 0.7 for a metal's p."}, "notes": ["Our DFT code projects the states on free atoms' orbitals, made orthogonal by Löwdin's method, and our own script averages over energy, so counts and shares are approximate.", "A shell's centre is the mean energy of the middle 80% of its filled states, over all its element's atoms, and its marks are the means around their 10% and 90% points. Its count includes its share of the bonds, so a formally empty shell has one too.", "Energies are from the Fermi level, and states are counted down to −12 eV, or −17 for Al 3p. A shell may have gaps between its marks, so its centre is a mean and needn't be a level. Weight in a distant band can pull a mark far out, and the centre too.", "Densities of states are of both spins, and are converged to about 5%, except beside narrow peaks and in dips. Those at the Fermi level are averaged over about 0.1 eV, so beside a steep edge they take in its tail.", "The rest of the states lies in shells that aren't named, such as most elements' outer s, or in no orbital, as between the atoms. Most metals' empty p shells aren't projected on, so their neighbours' counts and shares take in part of that weight.", "The empty d shells of Sr and Ca are projected on for the shares, and not for the counts.", "The d shells of Sr and Ca are wide enough to take in part of the neighbours' states, so their weight at the Fermi level can be too high.", "These states are calculated without spin–orbit coupling, which would split Ir 5d."], "structure": {"cell": {"a": 4.232, "c": 23.474}, "sites": [["Sr", "3a", 0, 0, 0], ["Ca", "3a", 0, 0, 0.1754], ["Ir", "3a", 0, 0, 0.4259], ["Al", "3a", 0, 0, 0.7601]], "relaxed_in": "r²SCAN+rVV10", "starting_structure": "a calculated one from the Alexandria database"}, "values": {"filled_shells": {"Ir 5d": {"electrons_per_atom": 8.5, "centre_eV": -2.55, "lower_mark_eV": -3.8, "upper_mark_eV": -1.6}, "Al 3p": {"electrons_per_atom": 2.4, "centre_eV": -2.91, "lower_mark_eV": -4.4, "upper_mark_eV": -0.6}}, "states_at_the_fermi_level_per_eV_per_atom": 0.59, "mean_states_per_eV_per_atom_in_ranges_from_the_fermi_level": {"−1.5 to 0 eV": 0.43, "−0.3 to 0 eV": 0.55, "0 to 0.3 eV": 0.7, "0 to 1.5 eV": 0.83}, "shares_at_the_fermi_level_percent": {"Sr 4d": 23, "Al 3p": 20, "Ir 5d": 14, "Ca 3d": 14, "the rest": 29}, "states_at_the_fermi_level_per_eV_per_atom_of_its_element": {"Sr 4d": 0.55, "Ca 3d": 0.33, "Ir 5d": 0.34, "Al 3p": 0.46}}, "ground_state": {"method": "r²SCAN+rVV10", "program": "our DFT code", "energy_above_hull_meV_per_atom": 69, "magnetic_order": "none"}, "notes_on_the_results": {"notes": ["Within 1.5 eV of the Fermi level the density of states, per eV and atom and averaged over about 0.1 eV, is highest (1.06) at +0.90 eV. Within 1.5 eV of the Fermi level it is lowest (0.13) at −1.10 eV."]}, "run_times": {"this_property": ["Our DFT code, r²SCAN+rVV10 single point with density of states, 2 runs (4 atoms, 10×10×10 k-mesh, 18×18×18 k-mesh for the density of states): 33 to 35 s each on 16 vCPUs (Intel Xeon).", "Of these, the runs added for the analysis of the shells (methods run: r²SCAN+rVV10) used 9.3 vCPU-minutes.", "Of these, the runs added for the analysis of the Fermi level (methods run: r²SCAN+rVV10) used 8.8 vCPU-minutes.", "A calculation may also rest on runs that weren't added for it."]}}